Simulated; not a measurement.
{"formula": "CuPdPt2O6", "space_group": "Cmmm", "property": "relaxed structure and formation energy", "method": {"name": "r²SCAN+U (U = 3 eV on Cu)", "program": "our DFT code", "known_error": "On oxides, oxysalts and halides of mono- and divalent Cu in our tests, each left out of the fit of its elements' energies, it missed measured formation enthalpies by 0.02 eV per atom on average. Its competing phases and elements may have used any of our builds. Put on one zero, their energies agreed within 0.13 meV per atom in nine of ten, but about one magnetic run in fifty ended in another state."}, "notes": ["A learned potential took the relaxation's first steps, and DFT finished it. No distortion of lower symmetry was looked for, except any that an order of spins or orbitals brings, so the crystal may be unstable against one.", "The values with spin–orbit coupling rest on a further run, with no atom moved and the spins started along c. All the others leave it out. In our tests on six compounds, our DFT code and VASP differed by 0.01 eV per atom on average in the coupling's effect on the formation energy.", "The hull is built from a list of measured and predicted phases of these elements, in the same method. Most of those were relaxed by a learned potential and then loosely by DFT, which in a few left the potential's cell as it was.", "The energies of the metals with a U, and of O₂, F₂ and Cl₂, each have a shift that is fitted to measured formation enthalpies.", "A label such as O1 counts that element's sites, in the structure's order.", "Our list of phases has no other structure of this formula, so none was compared.", "Its gap is called direct or indirect in the zone of the magnetic cell, which is twice as large as the crystal's primitive cell and folds its bands.", "In our tests on ten oxides and oxychlorides of divalent Cu, the gap in r²SCAN with a U missed measured ones by 0.4 eV on average, and was from 1.0 too narrow to 0.4 too wide.", "r²SCAN+U can choose the wrong magnetic order, or give one to a crystal that really has none.", "Where Cu is beyond divalent, the gap and the moments can be false: r²SCAN with a U gave both to LaCuO₃, whose films are paramagnetic metals (Wang et al., arXiv:2504.07369, 2025)."], "caution": "Some of these results are doubtful; see the notes after them.", "structure": {"cell": {"a": 7.115, "b": 9.944, "c": 3.138}, "sites": [["Cu", "2a", 0, 0, 0], ["Pd", "2b", 0.5, 0, 0], ["Pt", "4f", 0.25, 0.25, 0.5], ["O", "4j", 0, 0.1455, 0.5], ["O", "8p", 0.2075, 0.3709, 0]], "relaxed_in": "r²SCAN+U (U = 3 eV on Cu)", "before_relaxation": {"source": "a calculated one from the Open Quantum Materials Database", "space_group": "Cmmm", "cell": {"a": 7.142, "b": 10.011, "c": 3.145}, "sites": [["Cu", "2a", 0, 0, 0], ["Pd", "2b", 0.5, 0, 0], ["Pt", "4f", 0.25, 0.25, 0.5], ["O", "4j", 0, 0.1448, 0.5], ["O", "8p", 0.209, 0.3717, 0]]}}, "values": {"formation_energy_eV_per_atom": -0.748, "energy_above_hull_meV_per_atom": 0, "band_gap_eV": 0.1, "gap_is_direct": false, "least_direct_gap_eV": 0.37, "density_g_per_cm3": 9.81, "volume_Å3_per_atom": 11.1, "magnetic_order": "antiferromagnetic", "kind_of_order_is_decided_in_this_method": true, "net_moment_μB_per_formula_unit": 0.0, "formation_energy_with_spin_orbit_eV_per_atom": -0.763, "band_gap_with_spin_orbit_eV": 0.09, "dimensions_of_bonding": 3, "is_polar": false, "nearest_neighbours_Å": {"Pd–O": 1.96, "Pt–O": 2.0, "Cu–O": 2.13}, "neighbours": {"Cu": "8 O (4 at 2.13 and 4 at 2.45 Å) [distorted CuO₈ cube]", "Pd": "4 O at 1.96 Å [PdO₄ square, angles 82 to 98°]", "Pt": "6 O (4 at 2.00 and 2 at 2.06 Å) [PtO₆ octahedron, angles 77 to 103°]", "O1": "2 Pt at 2.06 Å and 2 Cu at 2.13 Å", "O2": "1 Pd at 1.96 Å, 2 Pt at 2.00 Å and 1 Cu at 2.45 Å"}, "shortest_distances_of_other_pairs_Å": {"Cu–Cu": 3.14, "Pd–Pd": 3.14, "Pt–Pt": 3.14, "Cu–Pt": 3.44, "Pd–Pt": 3.44, "Cu–Pd": 3.56}, "lowest_mixture_of_other_formulas": [{"formula": "PtO2", "space_group": "Pnnm", "share_of_atoms": 0.6, "formation_energy_eV_per_atom": -0.724, "structure_is_from": "the Materials Project"}, {"formula": "CuPdO2", "space_group": "Pmna", "share_of_atoms": 0.4, "formation_energy_eV_per_atom": -0.774, "structure_is_from": "the Materials Project"}], "energy_above_that_mixture_meV_per_atom": -4}, "notes_on_the_results": {"notes": ["Through its 8 O, Cu shares edges with 2 Cu, 2 Pd and 8 Pt. Through its 4 O, Pd shares edges with 2 Cu, and corners with 8 Pt. Through its 6 O, Pt shares edges with 4 Cu and 2 Pt, and corners with 4 Pd and 2 Pt (Pt–O–Pt 119°).", "The formation energy is relative to Cu's fitted energy, fcc Pd (ferromagnetic in r²SCAN, unlike the real metal; the moments lower that metal by about 10 meV per Pd atom), fcc Pt and O₂'s fitted energy.", "The relaxed crystal is itself among the listed phases, one from OQMD.", "Occupations of the d shells' natural orbitals, out of 1 for each spin, with U = 3 eV on Cu: Cu, majority 1.00 × 2, 0.99 × 3 and minority 1.00 × 2, 0.99 × 2, 0.34.", "The electrons with a U may settle in several states, and this is the lowest that a search found in this cell.", "Spin–orbit coupling changes the gap by at most a third, and on average narrows the direct gaps by under a third of the least one, so the bands are taken not to be inverted by it."]}, "run_times": {"relaxation_and_ground_state": ["The learned potential PET-MAD, first guess at the structure, which DFT may not use (10 atoms): 15 s on 4 vCPUs (AMD EPYC).", "Our DFT code, r²SCAN+U single point, 11 runs: from 10 s (10 atoms, 256 k-points, light settings) to 23 s (10 atoms, 256 k-points, spin-polarised, light settings) on 4 vCPUs (AMD EPYC), summing to 2.8 min.", "Our DFT code, r²SCAN+U single point, 10 runs (spin-polarised): from 12 s (20 atoms, 128 k-points, light settings) to 32 s (40 atoms, 72 k-points, light settings) on 16 vCPUs (AMD EPYC), summing to 3.2 min.", "Our DFT code, r²SCAN+U search for the lowest filling of the orbitals, 2 runs (spin-polarised, light settings): 17 s (20 atoms, 16 k-points) and 37 s (10 atoms, 45 k-points) on 4 vCPUs (AMD EPYC).", "Our DFT code, r²SCAN+U relaxation, 2 runs (spin-polarised): 20 s (10 atoms, 360 k-points, 6 steps) and 42 s (20 atoms, 384 k-points, 5 steps) on 16 vCPUs (AMD EPYC).", "Our DFT code, r²SCAN+U single point with band energies, 3 runs (20 atoms, spin-polarised): from 13 s (72 k-points, bands at 11 k-points) to 34 s (384 k-points, bands at 103 k-points) on 16 vCPUs (AMD EPYC), summing to 69 s.", "Our DFT code, r²SCAN+U+SOC single point with band energies, 2 runs (20 atoms, 72 k-points): 2.1 min (bands at 11 k-points) and 7.5 min (with a search for the band edges over many further k-points) on 16 vCPUs (AMD EPYC).", "Together these used 4.2 vCPU-hours."]}}